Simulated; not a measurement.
{"formula": "UO2(HSO4)2", "space_group": "P2_1/c", "property": "Bader charges", "method": {"name": "r²SCAN, with Bader's analysis of the density", "program": "our DFT code", "known_error": "In our tests on over 100 crystals, our DFT code's and VASP's mean charges of an element differed by 0.01 e in the median, and by about 0.3 e at most, in perchlorates, where our DFT code's match a calculation with all the electrons."}, "notes": ["Sites are numbered by element in the order of the structure's list, and are given only where an element's atoms differ by 0.05 e or more.", "A Bader charge is not an oxidation state: in a salt it's usually smaller, and in an alloy it also counts how the atoms share the space.", "Our own script averages the atoms' charges, and gives any maximum of the density on a bond between two like atoms of a non-metal or metalloid to those atoms.", "The values leave out spin–orbit coupling.", "The remaining notes are on the crystal's structure and ground state.", "Where empty 5f levels set the gap, that in r²SCAN can be far narrower than a hybrid functional's, and we haven't tested it against measurement.", "With spin–orbit coupling a gap in r²SCAN is usually too narrow, so it needn't be nearer the real one than the gap without."], "caution": "The crystal's structure or ground state is in some doubt; see the notes after the results.", "structure": {"cell": {"a": 7.944, "b": 8.185, "c": 13.395, "beta": 110.38}, "sites": [["U", "4e", 0.1822, 0.2205, 0.4175], ["H", "4e", 0.2414, 0.6983, 0.38], ["H", "4e", 0.4766, 0.5637, 0.2713], ["S", "4e", 0.0251, 0.1242, 0.133], ["S", "4e", 0.4644, 0.6013, 0.8394], ["O", "4e", -0.0071, 0.0456, 0.8385], ["O", "4e", 0.004, 0.5924, 0.1035], ["O", "4e", 0.1165, 0.222, 0.2276], ["O", "4e", 0.114, 0.1373, 0.0551], ["O", "4e", 0.1636, 0.6963, 0.4245], ["O", "4e", 0.3501, 0.0036, 0.3769], ["O", "4e", 0.3494, 0.0946, 0.5876], ["O", "4e", 0.367, 0.15, 0.937], ["O", "4e", 0.3908, 0.7337, 0.3178], ["O", "4e", 0.46, 0.5404, 0.7293]], "relaxed_in": "r²SCAN", "starting_structure": "a calculated one from the Materials Project"}, "values": {"mean_charges_e": {"U": 3.16, "H": 0.67, "S": 4.1, "O": -1.27}, "charges_of_unlike_sites_e": {"O1": -1.39, "O2": -0.86, "O3": -1.39, "O4": -1.4, "O5": -1.31, "O6": -1.41, "O7": -1.38, "O8": -0.86, "O9": -1.4, "O10": -1.31}, "mean_basin_volumes_Å3": {"U": 14.8, "H": 1.6, "S": 3.5, "O": 16.9}}, "ground_state": {"method": "r²SCAN", "program": "our DFT code", "energy_above_hull_meV_per_atom": 0, "magnetic_order": "none"}, "notes_on_the_results": {"notes": ["The basins leave out 5% of the cell, where the density is under 0.001 electrons per bohr³.", "The remaining notes are on the crystal's structure and ground state.", "The ground state's band edges weren't searched for again with spin–orbit coupling, so its gap with that may be too wide."]}, "run_times": {"this_property": ["Our DFT code, r²SCAN single point with Bader charges (60 atoms, 60 k-points): 72 s on 16 vCPUs (AMD EPYC)."]}}